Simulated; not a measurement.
{"formula": "Sr8CaCu4Re3O24", "space_group": "Pm-3m", "property": "refractive index and optical absorption", "method": {"name": "r²SCAN by independent particles, moved to HSE06's gap, without excitons, local fields, phonons or spin–orbit coupling", "program": "dft", "known_error": "In our test on PbTe, whose gap spin–orbit coupling nearly closes, this method falsely made it a solar cell of 28% efficiency."}, "notes": ["Spin–orbit coupling, which is left out, may change the gap and this spectrum.", "HSE06 can hold up moments and open a false gap in a compound of more than divalent copper that is really a metal.", "The onsets share the error of HSE06's gap. In our tests on nine magnetic oxides of copper, HSE06's gap was always wider than the measured one, by 1.4 eV on average.", "The remaining notes are on the crystal's structure and ground state.", "r²SCAN can choose the wrong magnetic order, or give one to a crystal that really has none."], "caution": "Some of these results are doubtful; see the notes after them.", "values": {"refractive_index_at_long_wavelengths": 2.5, "electronic_permittivity": 6.27, "refractive_index_at_589_nm": 3.51, "abbe_number": null, "onset_of_direct_absorption_at_1_per_μm_eV": 2.11, "onset_above_band_gap_eV": 0.0, "onset_of_direct_absorption_at_10_per_μm_eV": 2.15, "direct_absorption_at_589_nm_per_μm": 0, "efficiency_of_an_ideal_solar_cell_0.5_μm_thick_by_direct_absorption_percent": 20.4}, "structure": {"cell": {"a": 7.982}, "sites": [["Sr", "8g", 0.2687, 0.2687, 0.2687], ["Ca", "1a", 0, 0, 0], ["Cu", "1b", 0.5, 0.5, 0.5], ["Cu", "3c", 0, 0.5, 0.5], ["Re", "3d", 0.5, 0, 0], ["O", "6e", 0.2704, 0, 0], ["O", "6f", 0.2455, 0.5, 0.5], ["O", "12h", 0.2355, 0.5, 0]], "relaxed_in": "r²SCAN", "starting_structure": "a measured one from the Crystallography Open Database"}, "ground_state": {"method": "r²SCAN", "program": "dft", "energy_above_hull_meV_per_atom": 63, "magnetic_order": "ferrimagnetic"}, "notes_on_the_results": {"notes": ["Spin–orbit coupling takes much of r²SCAN's gap, so this spectrum, which lacks it, may be far from the real one.", "Every transition is moved up by 1.36 eV, which makes the least direct gap 2.11 eV, as in HSE06. That is also its band gap. The calculated cell is nearly 4 copies of a smaller one, whose bands it folds together, so the least direct gap here may be an indirect gap of that smaller cell.", "The transition across r²SCAN's least direct gap, at R in this cell's folded zone, is allowed: its Kane energy 2|p|²/m is 1.69 eV, as a mean over polarisations. Several states lie at each end, and the Kane energy is summed over those at one end.", "Up to 9 eV, the mean ε₂, smoothed by 0.1 eV, has peaks of 5.6 at 2.6 eV, 6.3 at 3.1 eV and 8.4 at 5.3 eV.", "The index doesn't rise from 656 nm to 486, where it is 2.94 and 2.89, so it has no Abbe number.", "Sunlight (AM1.5G) offers 12.2 mA/cm² above the band gap of 2.11 eV, of which a film 500 nm thick on a mirror, with no reflection at its front, absorbs 12.2. With only the radiative loss of a perfect absorber with that gap, a film's efficiency would be 20.4%. That is as uncertain as the absorption near the edge.", "The shift exceeds the gap that it corrects, so the strength of the absorption near the edge is uncertain. Where that absorption is strong, the index is uncertain too, even at long wavelengths. In a magnet one shift for all transitions is crude, and those within an ion's own shell, which colour many such crystals, are missing.", "The remaining notes are on the crystal's structure and ground state.", "Without a U, the gap in r²SCAN of a compound with moments on an open d shell can be several times too narrow."]}, "run_times": {"this_property": ["HSE06 single point with band energies (40 atoms, 3×3×3 k-mesh, bands at 5 k-points, spin-polarised): 69 s on 32 vCPUs (AMD EPYC).", "r²SCAN single point with independent-particle optics (40 atoms, 256 k-points, 351 bands, k·p interpolation between the k-points, spin-polarised): 2.4 min on 16 vCPUs (AMD EPYC).", "r²SCAN single point with independent-particle optics (40 atoms, 256 k-points, 1 k-point for the optics, 110 empty bands, spin-polarised): 86 s on 16 vCPUs (AMD EPYC).", "Together these used 98 vCPU-minutes."]}}